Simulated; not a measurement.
{"formula": "Ba2AuGe", "space_group": "Cmcm", "property": "Mössbauer parameters", "of": {"nucleus": "197Au"}, "method": {"name": "r²SCAN", "program": "dft", "known_error": "Those of linear gold(I) were 11 to 38% too small, and those of square-planar gold(III) up to 1.9 mm/s off, most of all where the measured one is near zero."}, "notes": ["Spin–orbit coupling is left out, which can move the gradients at and beside Au. In our tests it moved some heavy elements' by next to nothing, and Bi's in Bi₂Se₃ by over half.", "The line was fitted to shifts from −1.47 to +2.45 mm/s, so one outside that range may be further off."], "structure": {"cell": {"a": 4.944, "b": 26.1, "c": 4.425}, "sites": [["Ba", "4c", 0, 0.0643, 0.25], ["Ba", "4c", 0, 0.3145, 0.25], ["Au", "4c", 0, 0.19, 0.25], ["Ge", "4c", 0, 0.4706, 0.25]], "relaxed_in": "r²SCAN", "starting_structure": "a calculated one from the Alexandria database"}, "values": {"sites": {"Au": {"isomer_shift_mm_per_s": null, "quadrupole_splitting_mm_per_s": 1.05, "Vzz_1e21_V_per_m2": 9.67, "asymmetry": 0.36, "Vzz_axis": "along b (towards a neighbouring Ba)"}}}, "ground_state": {"method": "r²SCAN", "program": "dft", "energy_above_hull_meV_per_atom": 53, "magnetic_order": "none"}, "notes_on_the_results": {"notes": ["The parameters are for atoms at rest. Velocities are for the γ ray of 77.3 keV. The splitting has the sign of eQVzz, for the ground level's tabulated quadrupole moment Q of +547 mb (Stone, IAEA, INDC(NDS)-0833, 2021).", "At Au the isomer shift comes out as +8.81 mm/s.", "By Löwdin's projections in the DFT code, Au's d orbitals hold 9.72 electrons, and dxy + dx²−y² − (dxz + dyz)/2 − dz² is +0.01, with z along the axis of Vzz. These counts move charge from anions to cations, so they compare only between sites with like neighbours, and to about 0.03 electron. A positive imbalance makes Vzz more positive, but uneven p orbitals, which aren't counted, often outweigh it.", "The isomer shift is against a source in Pt, from the density at the nucleus by a straight line that is fitted to the measured shifts of 12 sites. It misses those by nearly a fifth of their range, so the shift isn't given as a value."]}, "run_times": {"this_property": ["r²SCAN single point with electric field gradients (8 atoms, 1,568 k-points): 1.7 min on 4 vCPUs (Intel Xeon).", "r²SCAN single point with electric field gradients on a coarser k-mesh as a check (8 atoms, 704 k-points): 72 s on 4 vCPUs (Intel Xeon).", "r²SCAN single point (8 atoms, 320 k-points): 40 s on 4 vCPUs (AMD EPYC).", "Together these used 14 vCPU-minutes."]}}